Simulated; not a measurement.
{"material": "amorphous Al₀.₇La₀.₃O₁.₅ on GaN", "family": "amorphous insulators on GaN and silicon carbide", "design": {"channel": "GaN", "host": "Al", "guest": "La", "share": 0.3, "nitrogen": 0}, "what": "one cell of amorphous Al₀.₇La₀.₃O₁.₅", "formula": "Al31La13O66", "method": "Quenched from the melt with the learned potential PET-MAD, which also gave the vibrations, and relaxed with its cell in r²SCAN (our DFT code). The gap with vibrations is from one snapshot, so its difference from the gap at rest is noisy. A gap is at Γ. It passes over one filled level for every 20 anions, and up to as many empty ones that are spread over fewer than ten atoms. Our DFT code is version 0.2.0, and VASP is version 6.6.1, in our patched build r10. PET-MAD gives forces in two ways, as the gradient of its energy and by a quicker direct prediction, which needn't agree with it. This cell was quenched with the gradient, and the glasses in the method's own check against measurements with the direct forces. The optical permittivity is from r²SCAN in VASP.", "check_against_measurements": {"summary": "Barriers for holes were compared with 18 photoemission values from three groups, mostly of simple oxides on GaN. A change of insulator within one group's values was 0.63 eV off, against 1.03 eV for predicting no change, but among the metal oxides alone it was hardly better than predicting no change. Barriers for electrons failed the same check (1.6 eV off, no better than no change), and oxynitrides, the interface's own dipole and the other properties are unchecked.", "properties": {"barrier for holes": {"bar": "missed, with an error in a change of 0.63 eV, where 0.5 was allowed and predicting no change gives 1.03", "least_change_taken_as_resolved": "0.65 eV"}}, "failed": {"barrier for electrons": "an error in a change of 1.63 eV, against a bar of 0.50 and 1.60 for predicting no change"}}, "known_limit": "Against 12 measured cases on GaN and SiC, ten of this method's conduction edges were within about 0.8 eV, as often high as low. MgO's was about 3 eV too low, and that of an oxide of Al and Ti 1.5 eV too high. So a change in the barrier for electrons between insulators was no better than predicting none.", "caveats": ["By our own rule, a cell is partly crystallised if its cations' strongest Bragg peak is over half a perfect crystal's. Glassy ones have 0.15 to 0.4 of it, and some lie between.", "The hybrid's gaps of these glasses can miss those of real films by about 2 eV either way. Silica's is 9.9 eV against a measured 8.9 (Afanas'ev and Stesmans, 2000), and MgO's barriers on GaN are 2.3 eV for holes and 0.1 for electrons, against a measured 1.2 and 2.8 (Supardan and colleagues, 2019)."], "quench_ps": 13.8, "partly_crystallised": false, "density_g_cm3": 4.093, "optical_permittivity_zz": 3.085, "gap_ev": {"r2scan": 4.351, "hse06": 5.417, "dielectric_dependent_pbe0": 6.85, "dielectric_dependent_pbe0_with_vibrations": 6.642}, "cations": {"Al": {"anions_around": 4.323, "median_bond_angstrom": 1.78}, "La": {"anions_around": 6.769, "median_bond_angstrom": 2.501}}, "largest_force_left_ev_angstrom": 0.038, "structure_from_learned_potential": {"lattice_angstrom": [[11.45, 0.0, 0.0], [0.0, 11.45, 0.0], [0.0, 0.0, 11.45]], "sites_fractional": [["O", 0.7539, 0.7106, 0.4919], ["O", 0.6053, 0.3753, 0.6535], ["O", 0.437, 0.4615, 0.8412], ["La", 0.9658, 0.3209, 0.6216], ["O", 0.2284, 0.5842, 0.8806], ["Al", 0.828, 0.1047, 0.5197], ["O", 0.9971, 0.7321, 0.4887], ["O", 0.6551, 0.5506, 0.1368], ["O", 0.3085, 0.1566, 0.5164], ["La", 0.8467, 0.6189, 0.1177], ["O", 0.6341, 0.8625, 0.88], ["Al", 0.8083, 0.3163, 0.9347], ["O", 0.4326, 0.637, 0.2602], ["O", 0.0663, 0.788, 0.8511], ["Al", 0.3573, 0.382, 0.2367], ["O", 0.5546, 0.6093, 0.6799], ["Al", 0.6672, 0.3982, 0.1749], ["Al", 0.9712, 0.8808, 0.7622], ["Al", 0.9239, 0.8734, 0.167], ["Al", 0.4203, 0.2457, 0.5771], ["Al", 0.4426, 0.5918, 0.4033], ["O", 0.8594, 0.4603, 0.974], ["O", 0.536, 0.2665, 0.4748], ["Al", 0.7086, 0.2874, 0.7181], ["O", 0.9346, 0.2277, 0.9576], ["O", 0.3196, 0.6151, 0.5274], ["O", 0.4339, 0.1851, 0.7176], ["O", 0.0427, 0.5852, 0.1003], ["O", 0.9792, 0.1388, 0.4978], ["O", 0.3898, 0.0043, 0.8527], ["O", 0.3631, 0.4459, 0.381], ["Al", 0.7632, 0.9216, 0.9474], ["O", 0.5382, 0.1081, 0.2772], ["O", 0.8201, 0.3807, 0.7776], ["O", 0.0513, 0.2163, 0.2001], ["O", 0.9623, 0.5202, 0.5605], ["Al", 0.0657, 0.166, 0.8956], ["Al", 0.6318, 0.1703, 0.9935], ["Al", 0.5022, 0.5615, 0.1467], ["O", 0.6768, 0.2324, 0.8593], ["La", 0.0575, 0.3848, 0.0821], ["O", 0.8235, 0.8323, 0.0592], ["O", 0.8435, 0.3841, 0.1972], ["O", 0.3266, 0.2301, 0.2352], ["O", 0.5455, 0.0372, 0.5075], ["Al", 0.0324, 0.4923, 0.425], ["O", 0.729, 0.6293, 0.8442], ["Al", 0.9751, 0.6493, 0.6359], ["La", 0.4435, 0.8775, 0.994], ["O", 0.6411, 0.8028, 0.6563], ["O", 0.8669, 0.9538, 0.841], ["O", 0.1813, 0.2343, 0.9791], ["O", 0.7028, 0.2878, 0.065], ["Al", 0.1556, 0.6878, 0.4935], ["Al", 0.7801, 0.8253, 0.5962], ["O", 0.3774, 0.8992, 0.6257], ["La", 0.2337, 0.0353, 0.7119], ["Al", 0.8402, 0.5293, 0.8366], ["Al", 0.1169, 0.6475, 0.8063], ["O", 0.9796, 0.3529, 0.3863], ["O", 0.1808, 0.0322, 0.3473], ["O", 0.1031, 0.2013, 0.7516], ["Al", 0.8313, 0.4043, 0.3562], ["La", 0.376, 0.9888, 0.3973], ["O", 0.4088, 0.6146, 0.0427], ["La", 0.5438, 0.9942, 0.7082], ["O", 0.7532, 0.1414, 0.391], ["O", 0.1401, 0.5902, 0.3759], ["O", 0.2396, 0.4467, 0.1635], ["Al", 0.124, 0.8662, 0.9678], ["Al", 0.4954, 0.47, 0.6991], ["O", 0.26, 0.8123, 0.0052], ["O", 0.5729, 0.5364, 0.4687], ["Al", 0.2865, 0.4628, 0.5144], ["O", 0.8901, 0.7742, 0.2766], ["O", 0.8916, 0.5511, 0.344], ["O", 0.9463, 0.0043, 0.2398], ["Al", 0.8758, 0.6899, 0.399], ["Al", 0.3802, 0.5986, 0.895], ["La", 0.2194, 0.6519, 0.1552], ["Al", 0.6018, 0.142, 0.4095], ["Al", 0.4339, 0.1366, 0.1735], ["Al", 0.6111, 0.7189, 0.7975], ["O", 0.7861, 0.3787, 0.5077], ["O", 0.8902, 0.7695, 0.6857], ["O", 0.1111, 0.016, 0.9226], ["La", 0.3618, 0.2687, 0.8884], ["Al", 0.3608, 0.7687, 0.5512], ["O", 0.4881, 0.7401, 0.4698], ["O", 0.4605, 0.721, 0.8468], ["Al", 0.6079, 0.6732, 0.5479], ["O", 0.3793, 0.396, 0.6165], ["O", 0.827, 0.9523, 0.5331], ["O", 0.1326, 0.6697, 0.6512], ["O", 0.709, 0.046, 0.0279], ["Al", 0.6339, 0.3909, 0.4824], ["La", 0.8433, 0.1669, 0.2], ["O", 0.0667, 0.9411, 0.6572], ["O", 0.6742, 0.377, 0.3263], ["O", 0.0648, 0.8572, 0.1084], ["La", 0.0296, 0.9398, 0.4472], ["O", 0.2373, 0.8146, 0.4626], ["O", 0.4942, 0.4057, 0.1675], ["La", 0.1477, 0.2318, 0.3858], ["La", 0.1598, 0.0579, 0.1427], ["O", 0.3604, 0.0013, 0.1667], ["O", 0.4834, 0.1741, 0.0306], ["O", 0.978, 0.5765, 0.7841], ["O", 0.7781, 0.1767, 0.6433], ["O", 0.1504, 0.4008, 0.5159]]}, "structure_after_r2scan": {"lattice_angstrom": [[11.149, 0.129, 0.125], [0.129, 11.606, 0.202], [0.125, 0.202, 11.603]], "sites_fractional": [["O", 0.7532, 0.7139, 0.4909], ["O", 0.6103, 0.3885, 0.6528], ["O", 0.4394, 0.4596, 0.8408], ["La", 0.9794, 0.3247, 0.6227], ["O", 0.2317, 0.5884, 0.867], ["Al", 0.8228, 0.1133, 0.5305], ["O", 0.9915, 0.7359, 0.476], ["O", 0.6565, 0.5429, 0.1285], ["O", 0.305, 0.1598, 0.5276], ["La", 0.839, 0.628, 0.0934], ["O", 0.6383, 0.8631, 0.869], ["Al", 0.8063, 0.3142, 0.9369], ["O", 0.437, 0.6381, 0.2546], ["O", 0.0673, 0.7897, 0.8516], ["Al", 0.3602, 0.3784, 0.2503], ["O", 0.5335, 0.621, 0.678], ["Al", 0.6706, 0.3929, 0.1801], ["Al", 0.9715, 0.881, 0.7585], ["Al", 0.9172, 0.866, 0.1657], ["Al", 0.4179, 0.249, 0.5798], ["Al", 0.4473, 0.5975, 0.3988], ["O", 0.8561, 0.4551, 0.9685], ["O", 0.5381, 0.2722, 0.4795], ["Al", 0.7058, 0.2896, 0.7202], ["O", 0.9325, 0.2219, 0.9645], ["O", 0.3178, 0.6171, 0.5208], ["O", 0.4414, 0.1868, 0.7169], ["O", 0.0362, 0.5762, 0.0958], ["O", 0.9785, 0.1453, 0.5162], ["O", 0.3994, 0.9999, 0.8433], ["O", 0.3723, 0.4506, 0.3846], ["Al", 0.761, 0.928, 0.9379], ["O", 0.5715, 0.1345, 0.2587], ["O", 0.8276, 0.375, 0.773], ["O", 0.0458, 0.1972, 0.2091], ["O", 0.9635, 0.5246, 0.5569], ["Al", 0.07, 0.1645, 0.9063], ["Al", 0.6238, 0.1773, 0.9937], ["Al", 0.4998, 0.5534, 0.1455], ["O", 0.6729, 0.2474, 0.8649], ["La", 0.0479, 0.3731, 0.0999], ["O", 0.8228, 0.8394, 0.0497], ["O", 0.8435, 0.3674, 0.2007], ["O", 0.338, 0.227, 0.2567], ["O", 0.546, 0.043, 0.4925], ["Al", 0.0346, 0.4943, 0.4203], ["O", 0.7293, 0.6244, 0.8337], ["Al", 0.9724, 0.6507, 0.6296], ["La", 0.4516, 0.8848, 0.9906], ["O", 0.6381, 0.8021, 0.653], ["O", 0.8672, 0.961, 0.832], ["O", 0.1814, 0.2284, 0.9931], ["O", 0.7005, 0.2835, 0.069], ["Al", 0.1552, 0.6901, 0.4853], ["Al", 0.7797, 0.826, 0.5894], ["O", 0.3799, 0.8968, 0.6195], ["La", 0.241, 0.0391, 0.7104], ["Al", 0.8413, 0.5209, 0.8295], ["Al", 0.1162, 0.6525, 0.7979], ["O", 0.9911, 0.357, 0.3794], ["O", 0.1826, 0.0315, 0.3529], ["O", 0.1192, 0.2087, 0.7666], ["Al", 0.8358, 0.398, 0.3559], ["La", 0.3816, 0.9807, 0.3989], ["O", 0.3876, 0.5803, 0.0488], ["La", 0.5583, 0.0016, 0.6978], ["O", 0.7611, 0.1513, 0.3963], ["O", 0.1408, 0.5967, 0.3708], ["O", 0.2251, 0.4311, 0.1923], ["Al", 0.125, 0.863, 0.9686], ["Al", 0.4915, 0.4763, 0.6977], ["O", 0.2662, 0.8145, 0.011], ["O", 0.5763, 0.5429, 0.4739], ["Al", 0.29, 0.4662, 0.5141], ["O", 0.8663, 0.7581, 0.2593], ["O", 0.8902, 0.5454, 0.3448], ["O", 0.9405, 0.9885, 0.2427], ["Al", 0.8706, 0.6849, 0.3896], ["Al", 0.3823, 0.5924, 0.9002], ["La", 0.2104, 0.6418, 0.1581], ["Al", 0.6041, 0.1553, 0.4029], ["Al", 0.4427, 0.1426, 0.1769], ["Al", 0.6106, 0.7205, 0.7956], ["O", 0.7942, 0.3651, 0.5094], ["O", 0.8933, 0.7749, 0.6801], ["O", 0.1124, 0.0141, 0.9313], ["La", 0.3521, 0.2744, 0.8801], ["Al", 0.3588, 0.7675, 0.5525], ["O", 0.4864, 0.7453, 0.4615], ["O", 0.4719, 0.7127, 0.8731], ["Al", 0.6038, 0.6779, 0.5475], ["O", 0.3769, 0.3979, 0.6215], ["O", 0.8197, 0.9601, 0.538], ["O", 0.1307, 0.6776, 0.6431], ["O", 0.6917, 0.0438, 0.014], ["Al", 0.6372, 0.3957, 0.4873], ["La", 0.8311, 0.1527, 0.2017], ["O", 0.073, 0.9438, 0.6588], ["O", 0.6743, 0.3895, 0.3329], ["O", 0.0634, 0.8454, 0.1094], ["La", 0.0305, 0.9453, 0.4595], ["O", 0.236, 0.8175, 0.4611], ["O", 0.4974, 0.401, 0.177], ["La", 0.1539, 0.2306, 0.3841], ["La", 0.1597, 0.0446, 0.15], ["O", 0.3756, 0.0055, 0.1793], ["O", 0.4708, 0.1831, 0.029], ["O", 0.9788, 0.5776, 0.7776], ["O", 0.7437, 0.1638, 0.6508], ["O", 0.1533, 0.4033, 0.5132]]}, "run_times": ["r²SCAN and HSE06 on the channel's crystal in our DFT code (4 atoms): 11 s on 16 vCPUs (Intel Xeon).", "melt and quench of the insulator on the channel with PET-MAD, 10 runs (292 atoms): 901 to 1,461 s each on 16 vCPUs (AMD EPYC, Intel Xeon).", "r²SCAN relaxation of the stack in our DFT code, 10 runs (382 atoms): 425 to 1,135 s each on 16 vCPUs (AMD EPYC, Intel Xeon).", "melt, quench and vibrations of the glass with PET-MAD, on its energy's gradient, 6 runs (110 atoms): 4,251 to 4,314 s each on 4 vCPUs (AMD EPYC).", "r²SCAN relaxation of the glass in our DFT code, 6 runs (110 atoms): 75 to 379 s each on 16 vCPUs (AMD EPYC, Intel Xeon).", "levels of the glass in our DFT code, once with HSE06 and twice with dielectric-dependent PBE0, 6 runs (110 atoms): 180 to 323 s each on 16 vCPUs (AMD EPYC)."]}